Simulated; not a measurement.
{"step": "N2O* → N2* + O*", "covered_by": "(MeCp)*, 3 in the cell, or 1.9 a nm²", "abbreviations": {"MeCp": "methylcyclopentadienyl, C6H7"}, "face": "Rh(111)", "about": "Part of a network of reactions for the thermal atomic layer deposition of Rh on itself. The slab was cut from the crystal at rev-vdW-DF2's lattice (a = 3.811 Å), and is 6.6 Å thick, with its lowest 50% of atoms held. In rev-vdW-DF2's tests of this slab with Cl, CO and an adatom, a finer k-mesh than the energies' moved an energy of adsorption by up to 0.01 eV (0.6%), a wider cell (where the site was the same) by 0.04 eV (2.1%), and more held layers by 0.06 eV (3.0%), where the percentages are of those energies' mean size. The clean slab has no moment in rev-vdW-DF2, but r²SCAN+rVV10 has a magnetic state that is 3 meV an atom lower, which isn't used.", "method": "Plane-wave PAW DFT in our DFT code. rev-vdW-DF2 made the structures and vibrations, from starts that learned potentials proposed, and r²SCAN+rVV10, optB88-vdW and RPBE are single points on those structures. optB88-vdW is close kin to rev-vdW-DF2, so their agreement shows little. RPBE has no dispersion, so it binds large fragments too weakly, to the slab and to each other. A star marks what is adsorbed. Energies are electronic, with no zero-point energy unless they say so. PET-MAD ran with D3 dispersion. The slab is Rh100, with its lowest 50 atoms held, in a cell of 1.57 nm² by 25 Å, with a dipole correction. Its k-mesh is 2×2 shifted for structures and 3×3 for energies, which are extrapolated from a Gaussian smearing of 0.2 eV. Each energy had a search for lower electronic states. rev-vdW-DF2's also tested for a magnet, and the other methods have spin only where it found one. In a bond or a structure the slab's atoms are marked (s) and the layer's (l), and z is from the slab's highest atom under the layer alone. Atoms count as bonded within 1.22 times the sum of their covalent radii plus 0.1 Å, and hollows of different stacking aren't told apart. Wavenumbers are with the slab held still, so by the reduced mass the stretch of a bond to one of its atoms is too low, by up to about half where that atom is much the lighter. The layer is held still too, so the stretch of a heavy atom's bond to one of its light atoms can be several times too low. The layer's copies are spectators, and whatever the equation names is added to them. Every structure has that same count, which stay whole on the slab but are arranged anew, and its energy is taken against the layer alone, as its own search arranged it, which needn't be the lowest way. What is added can squeeze the spectators into the rest of a small cell, which can cost more than on a wide face at this coverage. Only a metal atom that is added, bare or in a complex, may bond to spectators, and not if one of its ligands is their like. Any other bond to one counts as another species, and so as another step. Whether such a layer would form, or last at a process's temperature, isn't tested here. Each reactant and product is at its lowest found, in a cell of its own with the whole layer. But N2O* was sought by landing the free molecule, so a lower form may lie behind a barrier. A path may pass through such a form, and the values still count from the given one.", "the_layer_alone_in_rev-vdW-DF2": {"copies_by_their_bonds": {"C to 1 Rh (×5)": 3}}, "search": "The learned potential PET-MAD began 18 scans and 40 guesses with the bonds half made, tried tops in 112 further arrangements of the spectators, and refined the lowest. DFT tried 3 of its lowest paths, and a lower one may exist. Moves between sites, of the spectators too, are taken to be faster than the step.", "known_errors": ["Against 15 barriers of small molecules on Ru, Rh, Ir and NiAl, derived from measurements (three are those of functionals that match molecular beams, one of them RPBE), the mean absolute error was 0.41 eV (46% of the mean size) in rev-vdW-DF2, 0.50 (55%) in r²SCAN+rVV10, 0.35 (39%) in optB88-vdW and 0.16 (18%) in RPBE. On average rev-vdW-DF2 put the 7 from the gas 0.56 eV (77%) too low, the 5 splittings on the surface 0.29 eV (31%) too low and the 3 recombinations 0.28 eV (22%) too high. In rev-vdW-DF2, 29 differences between them of over 0.2 eV (0.87 on average) were 58% off, and 86% had the right sign. So rev-vdW-DF2 missed our pass mark (0.2 eV and 25%, with differences under 50% off and 85% right in sign). RPBE met it. Trends between faces are barely tested. No measured case had a halogen, a precursor or a large ligand, or was on Mo or a silicide.", "That check is of clean faces. Among spectators only two values were checked, water's binding among O on Ru and CO's barrier to burning among O on Rh (with 0.44 of a layer, against the measured 0.5), and the mean absolute error was 0.18 eV (20% of the mean size) in rev-vdW-DF2, 0.33 (37%) in r²SCAN+rVV10, 0.18 (21%) in optB88-vdW and 0.27 (30%) in RPBE. These are too few for a pass.", "A lower arrangement may exist. A fragment that is no step's reactant has seldom had such a start.", "Of 161 random states and tops on covered faces, a search twice as long from another seed found one lower by over 0.1 eV for 29 (18%), by 1.12 eV at most, and only a higher one for 25. It found one for 1 of the 2 that had none.", "In 14 random cases with no spin in the narrower cells, VASP's r²SCAN+rVV10 gave the saddles' heights over their two ends within 0.008 eV of this program's on average (1.0% of their mean size), and 0.04 eV at worst."], "outcome": "The top is a saddle that was converged on DFT's forces, with a negative curvature along its mode. DFT relaxations from its two sides gave the structures before and after it. Those could stop at 0.05 eV/Å, so either may be a shelf and no true minimum.", "top_above_the_reactants_eV": {"covered": {"rev-vdW-DF2": 0.11, "r²SCAN+rVV10": 0.17, "optB88-vdW": 0.07, "RPBE": -0.05, "range": "0.22 eV, of values near zero (0.10 eV without RPBE)"}, "clean": {"rev-vdW-DF2": 0.21, "r²SCAN+rVV10": 0.24, "optB88-vdW": 0.1, "RPBE": 0.17}}, "top_above_the_free_molecule_eV": {"covered": {"rev-vdW-DF2": -0.72, "r²SCAN+rVV10": -0.85, "optB88-vdW": -0.85, "RPBE": 0.11, "range": "0.96 eV, 152% of their mean size (0.13 eV without RPBE)", "signs": "differ, but only by RPBE's"}, "clean": {"rev-vdW-DF2": -0.39, "r²SCAN+rVV10": -0.55, "optB88-vdW": -0.47, "RPBE": 0.39}}, "top_above_the_products_eV": {"covered": {"rev-vdW-DF2": 2.41, "r²SCAN+rVV10": 2.59, "optB88-vdW": 2.4, "RPBE": 2.45, "range": "0.19 eV, 8% of their mean size (0.19 eV without RPBE)"}, "clean": {"rev-vdW-DF2": 2.73, "r²SCAN+rVV10": 2.94, "optB88-vdW": 2.75, "RPBE": 2.74}}, "reaction_energy_eV": {"covered": {"rev-vdW-DF2": -2.31, "r²SCAN+rVV10": -2.43, "optB88-vdW": -2.33, "RPBE": -2.5, "range": "0.19 eV, 8% of their mean size (0.12 eV without RPBE)", "signs": "agree"}, "clean": {"rev-vdW-DF2": -2.52, "r²SCAN+rVV10": -2.7, "optB88-vdW": -2.65, "RPBE": -2.58}}, "rise_of_the_top_from_the_clean_face_eV": {"rev-vdW-DF2": -0.33, "r²SCAN+rVV10": -0.3, "optB88-vdW": -0.38, "RPBE": -0.28, "range": "0.10 eV, 31% of their mean size (0.08 eV without RPBE)", "signs": "agree"}, "entrance": "PET-MAD pressed the molecule through the layer onto the slab and lifted it off in several ways, and DFT relaxed only the highest point of the lowest one or two, with the height of its centre held and springs that keep its bonds from stretching far, which can raise it. A point whose layer then moved by over 0.8 Å is passed over, so the easiest way in may be lower. It lay 4.5 Å from the slab, and at -0.14 eV against the free molecule in rev-vdW-DF2. So no clear barrier over the gas was seen, but the potential may hide one further in. The layer moved by up to 0.3 Å in that relaxation, so a point further in may lie higher.", "rates": {"about": "By transition-state theory, at kT/h over the highest in free energy of the top and the two sides, with no tunnelling, diffusion or count of equivalent paths. Where two fragments meet, a constant is per site, and is to be multiplied by both coverages. The adsorbate's atoms vibrate harmonically on a rigid slab, with imaginary modes and those under 50 cm⁻¹ raised to that, which understates the entropy of what is loosely bound. They leave out the layer's own vibrations and the entropy of its arrangements.", "°C": [200, 300, 400], "forward": {"rev-vdW-DF2_zero_point_change_to_the_top_eV": -0.04, "rev-vdW-DF2_prefactor_over_the_top_at_300_°C_per_s": "1.6e+13", "log10_rate_constant_per_s": {"rev-vdW-DF2": [12.5, 12.6, 12.8], "r²SCAN+rVV10": [11.8, 12.1, 12.3], "optB88-vdW": [12.9, 13.0, 13.1], "RPBE": [13.0, 13.1, 13.1], "range": [1.2, 1.0, 0.8], "range_without_RPBE": [1.1, 0.9, 0.8]}}, "backward": {"rev-vdW-DF2_zero_point_change_to_the_top_eV": -0.05, "rev-vdW-DF2_prefactor_over_the_top_at_300_°C_per_s": "7.1e+12", "log10_rate_constant_per_s": {"rev-vdW-DF2": [-12.4, -7.9, -4.8], "r²SCAN+rVV10": [-14.3, -9.6, -6.2], "optB88-vdW": [-12.3, -7.8, -4.7], "RPBE": [-13.9, -9.2, -5.9], "range": [2.0, 1.8, 1.5], "range_without_RPBE": [2.0, 1.8, 1.5]}}, "from_the_gas": {"about": "Of an ideal gas that is trapped at every collision, and then either leaves or takes this step, on 15 sites a nm². It assumes a free way to where the path begins, which may be a ready hole in the layer, so the real chance may be orders of magnitude lower.", "collisions_per_site_and_s_at_10_Pa": [12000.0, 11000.0, 10000.0], "log10_chance_per_collision_if_the_way_in_is_free": {"rev-vdW-DF2": [0.0, 0.0, 0.0], "r²SCAN+rVV10": [0.0, 0.0, 0.0], "optB88-vdW": [0.0, 0.0, 0.0], "RPBE": [-5.1, -4.7, -4.4], "range": [5.1, 4.7, 4.4], "range_without_RPBE": [0.0, 0.0, 0.0]}}}, "in_rev-vdW-DF2": {"apart": {"N2O*": "N to 1 Rh; O to 1 Rh", "N2*": "N to 1 Rh", "O*": "O to 3 Rh"}, "along_the_path": {"before": {"eV_against_the_top_on_the_structures_mesh": -0.07, "parting_N2–O3_Å": 1.35, "bonded": "N to 1 Rh; O to 1 Rh"}, "top": {"eV_against_the_top_on_the_structures_mesh": 0.0, "parting_N2–O3_Å": 1.56, "bonded": "N to 1 Rh; O to 1 Rh"}, "after": {"eV_against_the_top_on_the_structures_mesh": -2.45, "parting_N2–O3_Å": 3.51, "bonded": "N to 1 Rh; O to 3 Rh"}}, "at_the_top": {"bonds_to_the_slab_Å": {"N1–Rh(s)": [1.98], "O3–Rh(s)": [1.96]}, "own_bonds_Å": {"N1–N2": 1.19, "N2–O3": 1.56}, "bader_charge_e": -0.84, "bader_charges_e": {"N1": -0.3, "N2": 0.06, "O3": -0.59}, "work_function_eV": {"the_layer_alone": 3.85, "with_it": 4.18}, "wavenumbers_cm-1": "474i 79 108 153 348 356 446 607 1636", "to_the_nearest_spectators_Å": ["O3–H(l) 2.45", "N1–H(l) 2.61", "N1–H(l) 3.56"], "structure_Å": "N1 0.00 0.00 1.87; N2 -0.98 0.08 2.54; O3 -2.34 0.27 1.82; Rh(s) 0.32 0.05 -0.09; Rh(s) -2.37 0.05 -0.12; H(l) -3.61 -1.76 2.36; H(l) 2.55 -0.13 2.39; H(l) 0.90 -3.39 2.45"}}, "notes": ["Some of the clean face's values are from a cell of another width.", "Where a top lies below the reactants or the products, the barrier is only the rise to the higher of those.", "In RPBE the reactant lies above the free molecule at this structure, so barriers and rates from that state mean little there."], "run_times": ["a search for a fragment's layers with the learned potential PET-MAD (191 atoms): 3,828 s on 16 vCPUs (AMD EPYC).", "anneals by molecular dynamics, and relaxations with a learned potential, and not DFT (139 atoms): 109 s on one shared H100.", "relaxations with a learned potential, and not DFT (139 atoms): 2 s on one shared H100.", "rev-vdW-DF2 relaxation of a slab in our DFT code, 5 runs (139 atoms): 183 to 433 s each on 16 vCPUs (AMD EPYC).", "a run of our DFT code that needed more memory (139 atoms): 1,418 s on 16 vCPUs (AMD EPYC).", "rev-vdW-DF2 single point on a slab in our DFT code, with a search for lower electronic states (139 atoms): 635 s on 32 vCPUs (AMD EPYC).", "a search for a fragment's poses with the learned potential PET-MAD (103 atoms): 685 s on 16 vCPUs (AMD EPYC).", "a search for a step's saddles with the learned potential PET-MAD, 2 runs (103 to 142 atoms): 1,545 to 5,687 s each on 16 vCPUs (AMD EPYC, Intel Xeon).", "a search for a fragment's poses among spectators with the learned potential PET-MAD (142 atoms): 1,117 s on 16 vCPUs (Intel Xeon).", "rev-vdW-DF2 search for a saddle and its ends in our DFT code, with the learned potential PET-MAD choosing the steps (142 atoms): 2,222 s on 16 vCPUs (Intel Xeon).", "rev-vdW-DF2 single point on a slab in our DFT code, with a search for lower electronic states, 3 runs (139 to 142 atoms): 92 to 2,292 s each on 16 vCPUs (AMD EPYC, Intel Xeon).", "r²SCAN+rVV10 single point on a slab in our DFT code, with a search for lower electronic states, 2 runs (139 to 142 atoms): 1,041 to 1,556 s each on 16 vCPUs (Intel Xeon).", "optB88-vdW single point on a slab in our DFT code, with a search for lower electronic states, 2 runs (139 to 142 atoms): 129 to 456 s each on 16 vCPUs (AMD EPYC, Intel Xeon).", "RPBE single point on a slab in our DFT code, with a search for lower electronic states, 2 runs (139 to 142 atoms): 117 to 289 s each on 16 vCPUs (AMD EPYC, Intel Xeon).", "rev-vdW-DF2 force constants of an adsorbate by finite differences in our DFT code (142 atoms): 2,252 s on 16 vCPUs (Intel Xeon)."]}